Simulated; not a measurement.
{"formula": "Sr2ZnIrO6", "space_group": "I4/m", "property": "refractive index and optical absorption", "method": {"name": "r²SCAN by independent particles, moved to HSE06's gap, without excitons, local fields, phonons or spin–orbit coupling", "program": "dft", "known_error": "We have no test on magnets, and in our tests on 54 other crystals with direct gaps over 1.2 eV, it missed the refractive index measured below the gap by 3% on average."}, "notes": ["Spin–orbit coupling, which is left out, may change the gap and this spectrum.", "The onsets share the error of HSE06's gap. In our one test on a magnet of a 4d or 5d metal HSE06's gap was about 2 eV wider than the measured one, and in 44 magnetic insulators of 3d metals it missed by 0.7 eV on average.", "The remaining notes are on the crystal's structure and ground state.", "The magnetic orders were compared without spin–orbit coupling, which is strong on Ir, and can change which is lowest.", "r²SCAN can choose the wrong magnetic order, or give one to a crystal that really has none."], "caution": "Some of these results are doubtful; see the notes after them.", "structure": {"cell": {"a": 5.543, "c": 8.038}, "sites": [["Sr", "4d", 0, 0.5, 0.25], ["Zn", "2a", 0, 0, 0], ["Ir", "2b", 0, 0, 0.5], ["O", "4e", 0, 0, 0.2597], ["O", "8h", 0.2147, 0.3015, 0]], "relaxed_in": "r²SCAN", "starting_structure": "a calculated one from the Open Quantum Materials Database"}, "values": {"refractive_index_at_long_wavelengths": 2.5, "electronic_permittivity": 6.23, "refractive_index_at_589_nm": 3.02, "refractive_index_at_589_nm_by_polarisation": {"across c": 2.95, "along c": 3.16}, "birefringence_at_long_wavelengths": 0.057, "birefringence_at_589_nm": 0.202, "abbe_number": null, "onset_of_direct_absorption_at_1_per_μm_eV": 2.16, "onset_above_band_gap_eV": 0.42, "onset_of_direct_absorption_at_10_per_μm_eV": 2.38, "direct_absorption_at_589_nm_per_μm": 0.72, "efficiency_of_an_ideal_solar_cell_0.5_μm_thick_by_direct_absorption_percent": 15.4}, "ground_state": {"method": "r²SCAN", "program": "dft", "energy_above_hull_meV_per_atom": 0, "magnetic_order": "antiferromagnetic"}, "notes_on_the_results": {"notes": ["Every transition is moved up by 1.20 eV, which makes the least direct gap 2.03 eV, as in HSE06. The band gap in HSE06 is 1.74 eV, and without phonons nothing is absorbed between the two.", "The transition across r²SCAN's least direct gap is weak: its Kane energy 2|p|²/m is 0.02 eV, as a mean over polarisations (0.04 across c and 0.00 along c). That is summed over the 2 transitions within about 0.03 eV of the lowest. No transition at that point up to 3.0 eV higher has a mean Kane energy of 1 eV.", "Some polarisation reaches 1 per μm at 2.10 eV, and at 2.22 eV all of them do, a spread of 0.12 eV. By axis, it is first reached at 2.10 eV across c and 2.22 eV along c.", "Up to 9 eV, the mean ε₂, smoothed, has peaks of 8.8 at 2.5 eV, 5.9 at 3.2 eV, 6.4 at 4.1 eV and 5.5 at 6.3 eV.", "Light of 589 nm lies above the direct gap, so the index there is the real part of a complex one, which we haven't tested and which can change fast with the wavelength. The mean index rises by 0.0179 from 656 to 486 nm, for an Abbe number of 113.3, which doesn't count, since the crystal absorbs at or near those wavelengths.", "Sunlight (AM1.5G) offers 21.4 mA/cm² above the band gap of 1.74 eV, of which a film 500 nm thick on a mirror, with no reflection at its front, absorbs 11.8 by direct transitions. With only the radiative loss of a perfect absorber with that gap, a film's efficiency would be 15.4%. That is as uncertain as the absorption near the edge.", "The shift exceeds the gap that it corrects, so the strength of the absorption near the edge is uncertain. Where that absorption is strong, the index is uncertain too, even at long wavelengths. In a magnet one shift for all transitions is crude, and those within an ion's own shell, which colour many such crystals, are missing. If p, d or f levels of Ir form a band edge, spin–orbit coupling mixes them, which can brighten a weak or forbidden transition, though not one that parity forbids, and can shrink the spread between polarisations.", "The remaining notes are on the crystal's structure and ground state.", "Without a U, the gap in r²SCAN of a compound with moments on an open d shell can be several times too narrow."]}, "run_times": {"this_property": ["HSE06 single point with band energies (20 atoms, 32 k-points, bands at 1 k-point, spin-polarised): 30 s on 16 vCPUs (AMD EPYC).", "r²SCAN single point with independent-particle optics, 2 runs (20 atoms, 150 k-points, spin-polarised): 25 s (1 k-point for the optics, 56 empty bands) and 6.8 min (86 empty bands) on 16 vCPUs (AMD EPYC).", "Together these used 2.0 vCPU-hours."]}}